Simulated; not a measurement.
{"formula": "Sc3RhIn2GaGe2", "space_group": "Amm2", "property": "Bader charges", "method": {"name": "r²SCAN, with Bader's analysis of the density", "program": "our DFT code", "known_error": "In our tests on over 100 crystals, our DFT code's and VASP's mean charges of an element differed by 0.01 e in the median, and by about 0.3 e at most, in perchlorates, where our DFT code's match a calculation with all the electrons."}, "notes": ["A Bader charge is not an oxidation state: in a salt it's usually smaller, and in an alloy it also counts how the atoms share the space.", "Our own script averages the atoms' charges, and gives any maximum of the density on a bond between two like atoms of a non-metal or metalloid to those atoms.", "Electrons between the atoms, as in an electride, count as an atom's unless the density has a maximum there."], "values": {"mean_charges_e": {"Sc": 1.52, "Rh": -1.43, "In": -0.03, "Ga": 0.01, "Ge": -1.54}, "mean_basin_volumes_Å3": {"Sc": 12.2, "Rh": 22.3, "In": 21.1, "Ga": 16.6, "Ge": 26.3}}, "structure": {"cell": {"a": 4.085, "b": 12.1, "c": 6.895}, "sites": [["Sc", "2a", 0, 0, 0], ["Sc", "4d", 0, 0.2017, 0.3769], ["Rh", "2a", 0, 0, 0.5592], ["In", "4e", 0.5, 0.1238, 0.7038], ["Ga", "2b", 0.5, 0, 0.3363], ["Ge", "4e", 0.5, 0.1617, 0.0887]], "relaxed_in": "r²SCAN", "starting_structure": "a calculated one from the Open Quantum Materials Database"}, "ground_state": {"method": "r²SCAN", "program": "our DFT code", "energy_above_hull_meV_per_atom": 30, "magnetic_order": "none"}, "run_times": {"this_property": ["Our DFT code, r²SCAN single point with Bader charges (9 atoms, 480 k-points): 45 s on 4 vCPUs (AMD EPYC)."]}}